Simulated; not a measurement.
{"formula": "Co3Ir", "space_group": "I4/mmm", "property": "magnetic ground state among collinear orders", "method": {"name": "r²SCAN", "program": "dft", "known_error": "On metals of V to Ni other than oxides and halides in our tests, it told rightly whether a magnet has a net moment or is an antiferromagnet in 82 of 96, made strong magnets' net moments 14% too large on average, and gave moments to 13 of 22 that have no magnetic order. Its competing phases and elements may have used any of our builds. Put on one zero, their energies agreed within 0.13 meV per atom in nine of ten, but about one magnetic run in fifty ended in another state."}, "notes": ["The moments are spins alone, and a site's is that within a sphere whose radius is about 0.4 of its atom's shortest bond.", "A label such as Co1 counts that element's sites, in the structure's order.", "The values with spin–orbit coupling rest on a further run, with no atom moved and the spins started along c. All the others leave it out.", "Moments that are too large can reverse the polarisation's sign, as they do in iron.", "r²SCAN puts the magnetic metals Cr, Fe and Co too low in energy beside many of their compounds, so one that has been made can seem unstable, most of all where that element is among its competing phases.", "In our tests r²SCAN made most magnetic metals' net moments too large, a few by over half. A weak moment can be several times too large, and even a large one may not be real.", "The magnetic orders were compared without spin–orbit coupling, which is strong on Ir, and can change which is lowest."], "caution": "Some of these results are doubtful; see the notes after them.", "structure": {"cell": {"a": 3.644, "c": 14.468}, "sites": [["Co", "4c", 0, 0.5, 0], ["Co", "4d", 0, 0.5, 0.25], ["Co", "4e", 0, 0, 0.124], ["Ir", "4e", 0, 0, 0.3742]], "relaxed_in": "r²SCAN", "starting_structure": "a calculated one from the Alexandria database"}, "values": {"magnetic_order": "ferromagnetic", "kind_of_order_is_decided_in_this_method": true, "net_moment_μB_per_formula_unit": 6.82, "magnetisation_T": 1.65, "site_moments_μB": {"Co1": 2.1, "Co2": 2.08, "Co3": 2.09, "Ir": 0.84}, "spin_polarisation_at_fermi_level_percent": -68, "with_spin_orbit": {"sizes_of_spin_moments_μB": {"Co": 2.07, "Ir": 0.79}, "net_spin_moment_μB_per_formula_unit": 6.71}, "without_it_on_the_same_k_points": {"sizes_of_spin_moments_μB": {"Co": 2.08, "Ir": 0.82}, "net_spin_moment_μB_per_formula_unit": 6.76}, "list_of_orders": [{"order": "parallel spins", "energy_meV_per_magnetic_atom": 0}, {"order": "spins opposed in none of the Co1–Co3 pairs at 2.56 Å, all of the Co2–Ir pairs at 2.56 Å and none of the Co3–Co3 pairs at 3.59 Å (0.2 μB on Ir)", "energy_meV_per_magnetic_atom": 162}, {"order": "spins opposed in all of the Co1–Co3 pairs at 2.56 Å, none of the Co2–Ir pairs at 2.56 Å and none of the Co3–Co3 pairs at 3.59 Å (0.2 μB on Ir)", "energy_meV_per_magnetic_atom": 176}]}, "ground_state": {"method": "r²SCAN", "program": "dft", "energy_above_hull_meV_per_atom": 18}, "notes_on_the_results": {"notes": ["By their coarse meshes of k-points, the list's energies can be several meV off.", "The polarisation is averaged over about 0.1 eV, and is negative since it favours the minority spin.", "This is the lowest state found from 23 collinear starts. The list's distances and energies, per Co, are from rougher runs with fewer k-points, on the structure relaxed from parallel spins. With the two compared states relaxed and with the full k-points, the best other state lies 155 meV per Co higher. The list leaves out further states, from +210 up."]}}